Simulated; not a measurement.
{"formula": "C6H6BBrO2", "space_group": "P-1", "property": "band gap", "method": {"name": "HSE06, without phonons or spin–orbit coupling, but for the values that name the coupling", "program": "dft", "known_error": "In our tests on crystals of molecules or rare-gas atoms, HSE06's gap was 2 to 4.6 eV narrower than our G₀W₀'s and 3.8 narrower than one measured band gap, though 0.3 above one edge of absorption."}, "notes": ["Coordinates of k are in the reciprocal axes of the conventional cell."], "values": {"band_gap_eV": 4.54, "gap_type": "indirect, but nearly direct", "valence_top_at": "zone-boundary point k = (0, 0, 0.5)", "conduction_bottom_at": "zone-boundary point k = (0.5, 0, −0.5)", "least_direct_gap_eV": 4.57, "least_direct_gap_at": "zone-boundary point k = (0.5, 0, −0.5)", "band_gap_with_spin_orbit_eV": 4.53}, "structure": {"cell": {"a": 4.954, "b": 7.109, "c": 10.614, "alpha": 106.31, "beta": 96.27, "gamma": 99.84}, "sites": [["C", "2i", 0.0216, 0.1464, 0.1857], ["C", "2i", 0.0499, 0.8608, 0.3178], ["C", "2i", 0.1911, 0.1576, 0.7686], ["C", "2i", 0.2024, 0.0138, 0.8336], ["C", "2i", 0.26, 0.1593, 0.2744], ["C", "2i", 0.276, 0.0181, 0.3408], ["H", "2i", 0.2339, 0.5741, 0.9909], ["H", "2i", 0.3671, 0.2799, 0.784], ["H", "2i", 0.4108, 0.3701, 0.1], ["H", "2i", 0.391, 0.0282, 0.9011], ["H", "2i", 0.463, 0.0306, 0.4081], ["H", "2i", 0.438, 0.2825, 0.2939], ["B", "2i", 0.005, 0.3047, 0.1109], ["O", "2i", 0.2383, 0.4169, 0.0875], ["O", "2i", 0.2475, 0.6655, 0.9359], ["Br", "2i", 0.0732, 0.6639, 0.4063]], "relaxed_in": "r²SCAN+rVV10", "starting_structure": "a measured one from the Crystallography Open Database"}, "ground_state": {"method": "r²SCAN+rVV10", "program": "dft", "energy_above_hull_meV_per_atom": 182, "band_gap_eV": 3.82, "magnetic_order": "none"}, "notes_on_the_results": {"notes": ["The gap with spin–orbit coupling is HSE06's, less the 0.01 eV that the coupling takes from the gap in r²SCAN on this structure.", "The remaining notes are on the crystal's structure and ground state.", "Its volume ends 7% smaller than in the measured structure from which it began. The calculation leaves out thermal and zero-point expansion."]}, "run_times": {"this_property": ["HSE06 single point with band energies (32 atoms, 24 k-points, bands at 7 k-points): 30 s on 16 vCPUs (Intel Xeon).", "r²SCAN single point, 2 runs (32 atoms): 6 s (30 k-points) and 12 s (120 k-points) on 16 vCPUs.", "r²SCAN single point with band energies, 2 runs (32 atoms, 30 k-points): 6 s (bands at 115 k-points) and 17 s (bands at 45 k-points) on 16 vCPUs.", "r²SCAN+SOC single point with band energies (32 atoms, 30 k-points, with a search for the band edges over many further k-points): 23 s on 16 vCPUs (Intel Xeon).", "Together these used 25 vCPU-minutes.", "Of these, the runs added for a study of the band edges with spin–orbit coupling (methods run: r²SCAN, r²SCAN+SOC) used 17 vCPU-minutes.", "A calculation may also rest on runs that weren't added for it."]}}